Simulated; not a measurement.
{"formula": "Ba4EuPd3O12", "space_group": "C2/m", "property": "Bader charges", "method": {"name": "r²SCAN, with Bader's analysis of the density", "program": "our DFT code", "known_error": "In our tests on over 100 crystals, our DFT code's and VASP's mean charges of an element differed by 0.01 e in the median, and by about 0.3 e at most, in perchlorates, where our DFT code's match a calculation with all the electrons."}, "notes": ["Sites are numbered by element in the order of the structure's list, and are given only where an element's atoms differ by 0.05 e or more.", "A Bader charge is not an oxidation state: in a salt it's usually smaller, and in an alloy it also counts how the atoms share the space.", "Our own script averages the atoms' charges, and gives any maximum of the density on a bond between two like atoms of a non-metal or metalloid to those atoms.", "Electrons between the atoms, as in an electride, count as an atom's unless the density has a maximum there.", "The remaining notes are on the crystal's structure and ground state.", "r²SCAN can make the volume of a compound of divalent Eu 5% too small. It also binds trivalent Eu too weakly, by about 0.6 eV for each Eu atom beyond its usual error, in our test against measurement.", "r²SCAN can choose the wrong magnetic order in a metal."], "caution": "The crystal's structure or ground state is in some doubt; see the notes after the results.", "values": {"mean_charges_e": {"Ba": 1.62, "Eu": 2.08, "Pd": 1.46, "O": -1.08}, "charges_of_unlike_sites_e": {"Pd1": 1.39, "Pd2": 1.49, "O1": -1.14, "O2": -1.03, "O3": -1.13, "O4": -1.02}, "mean_basin_volumes_Å3": {"Ba": 23.2, "Eu": 13.7, "Pd": 10.7, "O": 13.3}}, "structure": {"cell": {"a": 10.235, "b": 5.849, "c": 10.776, "beta": 112.54}, "sites": [["Ba", "4i", 0.1314, 0, 0.3827], ["Ba", "4i", 0.2732, 0, 0.854], ["Eu", "2a", 0, 0, 0], ["Pd", "2d", 0, 0.5, 0.5], ["Pd", "4i", 0.4294, 0, 0.2342], ["O", "4i", 0.237, 0, 0.0964], ["O", "4i", 0.3782, 0, 0.6083], ["O", "8j", 0.0052, 0.2577, 0.8541], ["O", "8j", 0.1137, 0.275, 0.6421]], "relaxed_in": "r²SCAN", "starting_structure": "a guess, made by putting other elements into another crystal's structure, and relaxing or resizing it with learned potentials"}, "ground_state": {"method": "r²SCAN", "program": "our DFT code", "energy_above_hull_meV_per_atom": 0, "magnetic_order": "ferromagnetic", "kind_of_order_is_decided_in_this_method": false}, "notes_on_the_results": {"notes": ["The remaining notes are on the crystal's structure and ground state.", "Its Eu has a moment of about 6 μB, which marks it as trivalent, or nearly so. The real trivalent ion has no moment in its ground state, since its orbital moment, which is left out here, cancels its spin. r²SCAN also puts its one empty majority-spin 4f level at or just above the Fermi level, which closes any real gap or makes it far too narrow.", "The magnetic order is undecided, since the lowest states are too close to rank with confidence.", "r²SCAN puts europium's filled 4f states too high, which often closes a gap, and then makes its magnetic order unreliable. In that functional the crystal's electrons nearly fill whole bands, so the real one may well be a semiconductor."]}, "run_times": {"this_property": ["Our DFT code, r²SCAN single point with Bader charges (20 atoms, 576 k-points, spin-polarised): 5.1 min on 16 vCPUs (Intel Xeon)."]}}